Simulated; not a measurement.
{"formula": "MnH2I4", "space_group": "P-1", "property": "refractive index and optical absorption", "method": {"name": "r²SCAN+U+rVV10 by independent particles, moved to HSE06's gap, without excitons, local fields, phonons or spin–orbit coupling", "program": "dft", "known_error": "We have no test on magnets, and in our tests on 54 other crystals with direct gaps over 1.2 eV, it missed the refractive index measured below the gap by 3% on average."}, "notes": ["In a magnet one shift for all transitions is crude, and those within an ion's own shell, which colour many such crystals, are missing. Local fields would lower the index and the absorption most for light polarised perpendicular to its chains. If p, d or f levels of I form a band edge, spin–orbit coupling mixes them, which can brighten a weak or forbidden transition, though not one that parity forbids, and can shrink the spread between polarisations.", "Spin–orbit coupling, which is left out, narrows the band gap by an estimated 0.09 eV, and may move the onsets by as much.", "The onsets share the error of HSE06's gap. We have no test on such magnets, and in our tests on 44 magnetic insulators of 3d metals HSE06 missed the measured gap by 0.7 eV on average.", "The remaining notes are on the crystal's structure and ground state.", "In our tests on five chlorides and bromides, the gap in r²SCAN with a U was up to 1.5 eV too narrow.", "r²SCAN+U+rVV10 can choose the wrong magnetic order, or give one to a crystal that really has none."], "structure": {"cell": {"a": 4.164, "b": 6.738, "c": 7.48, "alpha": 91.62, "beta": 90.35, "gamma": 92.82}, "sites": [["Mn", "1a", 0, 0, 0], ["H", "2i", 0.2109, 0.4446, 0.7497], ["I", "2i", 0.0166, 0.7478, 0.3295], ["I", "2i", 0.4827, 0.7651, 0.8347]], "relaxed_in": "r²SCAN+U+rVV10 (U = 1.7 eV on Mn)", "starting_structure": "a calculated one from the Alexandria database"}, "values": {"refractive_index_at_long_wavelengths": 2.09, "electronic_permittivity": 4.37, "refractive_index_at_589_nm": 2.18, "refractive_index_at_589_nm_by_polarisation": {"at 20° from c": 2.01, "at 30° from a": 2.05, "at 38° from b": 2.44}, "birefringence_at_long_wavelengths": 0.365, "birefringence_at_589_nm": 0.433, "abbe_number": 17, "onset_of_direct_absorption_at_1_per_μm_eV": 3.86, "onset_above_band_gap_eV": 0.39, "onset_of_direct_absorption_at_10_per_μm_eV": 4.24, "direct_absorption_at_589_nm_per_μm": 0, "efficiency_of_an_ideal_solar_cell_0.5_μm_thick_by_direct_absorption_percent": 0.2}, "ground_state": {"method": "r²SCAN+U+rVV10", "program": "dft", "energy_above_hull_meV_per_atom": 38, "magnetic_order": "antiferromagnetic"}, "notes_on_the_results": {"notes": ["Every transition is moved up by 0.50 eV, which makes the least direct gap 3.47 eV, as in HSE06. That is also its band gap.", "The transition across r²SCAN+U+rVV10's least direct gap is forbidden or nearly so: its Kane energy 2|p|²/m is under 0.01 eV. The first transition at that point whose mean Kane energy is 1 eV or more lies 0.72 eV higher.", "Direct absorption that is under 1 per μm, but can still matter in a thick piece, begins at the least direct gap of 3.47 eV.", "Some polarisation reaches 1 per μm at 3.84 eV, and at 4.21 eV all of them do, a spread of 0.37 eV. The first polarisation lies at 35° from b and the last at 10° from c, 85° apart.", "Up to 10 eV, the mean ε₂, smoothed by 0.1 eV, has peaks of 6.0 at 5.8 eV and 5.4 at 8.2 eV."]}, "run_times": {"this_property": ["HSE06 single point with band energies (14 atoms, 20 k-points, bands at 9 k-points, spin-polarised): 54 s on 16 vCPUs (Intel Xeon).", "PBEsol+U single point (14 atoms, 6 k-points, spin-polarised): 8 s on 4 vCPUs (Intel Xeon).", "HSE06 single point (14 atoms, 20 k-points, spin-polarised): 35 s on 16 vCPUs (Intel Xeon).", "r²SCAN+U+rVV10 single point with independent-particle optics (14 atoms, 108 k-points, 169 bands, k·p interpolation between the k-points, spin-polarised): 2.5 min on 16 vCPUs (Intel Xeon).", "r²SCAN+U+rVV10 single point with independent-particle optics (14 atoms, 108 k-points, 1 k-point for the optics, 41 empty bands, spin-polarised): 1.8 min on 16 vCPUs (Intel Xeon).", "Together these used 93 vCPU-minutes."]}}